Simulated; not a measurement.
{"material": "amorphous Si₇₄H₂₆ at 2.272 g/cm³", "nominal_atomic_percent": {"H": 26.0, "Si": 74.0}, "how_its_cells_were_made": "Learned potentials (NEPs) cooled 6 melts of about 123 atoms (starting temperature 1900 to 2000 K) at 4.1 to 280 K/ps, at the stated density. Of several coolings of each, the amorphous one of lowest energy was annealed by the learned potential PET-MAD. The amorphous ones were 6 from NEP89. VASP, in r²SCAN+rVV10 without spin, then relaxed each glass's atoms at 0 K. Springs hindered gas molecules from forming while it was hot. The density is an input. So fast a quench leaves far more dangling bonds than a real film has, and the composition may really crystallise or unmix.", "cell": "Number 5 of 6. One cell's values scatter about the glass's.", "atoms_in_the_cell": {"H": 32, "Si": 91}, "structure": {"method": "A learned potential's quench, last relaxed in r²SCAN+rVV10 by our DFT code.", "cubic_cell_side_angstrom": 12.367, "positions_angstrom": {"H": [[11.79, 0.89, 6.3], [7.89, 3.16, 5.02], [5.89, 11.57, 7.58], [2.0, 12.02, 3.14], [9.7, 12.36, 2.05], [4.63, 0.69, 7.73], [5.28, 5.01, 12.04], [4.19, 9.0, 11.82], [10.68, 11.58, 11.64], [11.15, 5.39, 4.9], [4.15, 0.25, 9.76], [5.4, 11.6, 1.66], [3.86, 10.79, 8.28], [8.09, 1.86, 3.16], [12.26, 6.51, 8.77], [2.11, 5.2, 8.97], [5.18, 9.79, 2.39], [4.67, 7.01, 0.39], [9.98, 5.87, 6.23], [3.07, 5.52, 11.34], [1.21, 4.59, 4.53], [3.5, 11.46, 6.24], [3.21, 8.62, 8.64], [1.96, 8.21, 9.85], [9.83, 3.86, 8.41], [0.7, 9.94, 8.62], [3.87, 9.88, 4.22], [4.59, 5.62, 2.54], [5.46, 11.36, 3.39], [10.08, 1.78, 2.92], [3.02, 10.48, 0.9], [3.78, 7.48, 10.3]], "Si": [[3.99, 5.68, 3.92], [8.34, 7.62, 8.17], [7.44, 2.09, 7.73], [11.33, 8.92, 10.48], [8.7, 6.0, 3.09], [6.09, 8.66, 2.69], [12.23, 6.32, 7.28], [5.6, 11.86, 0.22], [4.28, 1.34, 12.22], [1.98, 6.7, 6.42], [12.3, 5.05, 10.93], [5.68, 0.06, 4.4], [7.36, 5.53, 1.27], [4.63, 6.69, 9.37], [4.6, 2.66, 10.32], [8.58, 5.93, 6.7], [1.41, 0.94, 8.06], [1.61, 2.71, 6.53], [3.75, 3.49, 7.07], [12.05, 3.88, 7.12], [2.0, 9.67, 1.62], [6.27, 3.7, 2.18], [10.79, 6.79, 11.14], [8.75, 0.96, 6.25], [7.45, 8.32, 11.51], [11.48, 10.78, 3.71], [6.77, 3.96, 4.46], [9.56, 9.39, 7.35], [4.09, 1.7, 3.86], [8.67, 6.78, 10.32], [3.2, 5.5, 7.99], [12.35, 10.88, 1.56], [4.6, 3.68, 4.98], [11.09, 3.98, 0.23], [1.86, 5.53, 12.21], [6.07, 7.38, 0.76], [5.15, 2.01, 8.15], [10.83, 10.24, 12.31], [2.06, 2.27, 9.91], [7.64, 4.71, 10.19], [4.72, 10.23, 11.2], [2.06, 11.68, 6.55], [9.99, 7.85, 2.76], [8.26, 11.36, 9.9], [6.1, 8.14, 8.27], [11.64, 8.5, 4.22], [11.9, 5.25, 1.98], [2.88, 8.66, 7.2], [10.82, 1.63, 9.98], [1.19, 8.98, 10.86], [1.87, 1.57, 4.51], [11.43, 8.39, 6.48], [1.72, 5.41, 3.38], [6.54, 9.74, 9.88], [2.45, 9.57, 3.87], [11.03, 2.55, 3.75], [1.19, 11.59, 4.36], [5.05, 8.93, 6.35], [9.23, 0.75, 0.86], [7.82, 2.51, 1.01], [11.07, 1.69, 12.27], [3.47, 11.3, 9.62], [12.34, 3.34, 9.39], [8.3, 9.43, 2.74], [10.32, 10.52, 9.16], [8.38, 4.12, 8.09], [0.87, 9.79, 7.15], [1.37, 11.29, 10.51], [8.79, 4.31, 12.28], [8.47, 10.97, 6.13], [1.43, 7.54, 4.27], [5.39, 7.47, 4.57], [7.85, 11.68, 12.14], [7.11, 2.47, 11.18], [7.26, 6.16, 4.85], [5.38, 4.85, 10.56], [0.73, 2.34, 2.66], [8.67, 9.71, 0.52], [2.05, 0.78, 11.76], [2.16, 3.97, 1.63], [12.0, 12.19, 9.15], [4.19, 2.71, 1.73], [9.14, 11.2, 3.92], [6.11, 11.01, 6.23], [7.89, 0.77, 4.12], [10.87, 2.03, 6.02], [11.37, 7.28, 0.98], [10.51, 4.76, 3.7], [0.46, 0.73, 1.03], [8.46, 1.31, 9.65], [1.27, 7.77, 0.5]]}}, "density": {"method": "It's an input.", "g_per_cm3": 2.27}, "pressure": {"method": "The static pressure at that density, in r²SCAN+rVV10 by our DFT code.", "known_error": "It was within 1.5 GPa of VASP's in 19 films. It depends on the quench, and isn't a prediction of a deposited film's stress.", "gpa": 6.0}, "thermal_conductivity": {"method": "Calculated by the harmonic theory of Allen and Feldman, in r²SCAN+rVV10 without spin, by our plane-wave PAW DFT code. That relaxed the cell's atoms again at its volume, to 0.003 eV/Å, and found its force constants by perturbation theory, at 500 eV and the k-point (¼, ¼, ¼). They were interpolated to 4×4×4 wavevectors. The long-ranged forces of the Born charges are left out in this cell, where the filled and empty levels at that k-point, which may be a defect's, lie within 0.5 eV, and the levels there are smeared by 0.05 eV. A mode's diffusivity sums its couplings to the others by the heat flux, and we gave that sum's delta function a Gaussian's standard deviation of 1.2 meV, which is four spacings of the lower half of the modes. The modes have Bose–Einstein statistics, and the structure is frozen at every temperature. Anharmonicity, the long free paths of sound waves, any electrons' heat and a film's interfaces are left out.", "known_error": "It failed its check, and can read far too low. For 17 films of silicon nitride, silicon and carbon at room temperature, it gave a median 0.7 of the measured value, and 0.4 to 1.0 for eight in ten. It told them apart no better than one constant does. Hydrogenated silicon came out at a third of the measured value, and a bulk diamond-like carbon at under a tenth. Three carbon films read 0.8 to 1.5 at room temperature, and 0.4 to 0.9 at 100 K.", "at_300_k_w_per_m_k": 0.597, "along_x_y_and_z_at_300_k_w_per_m_k": [0.577, 0.662, 0.554], "by_temperature_w_per_m_k": {"100 K": 0.36, "150 K": 0.461, "200 K": 0.526, "250 K": 0.569, "300 K": 0.597, "400 K": 0.631, "500 K": 0.649, "600 K": 0.659}}, "run_times": ["r²SCAN+rVV10 relaxation, perturbation theory and Allen–Feldman sums in our DFT code (123 atoms): 1,580 s on 16 vCPUs (AMD EPYC)."]}